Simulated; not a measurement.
{"formula": "Rb3K4LiI8", "space_group": "R-3m", "property": "electric field gradients and quadrupole couplings", "method": {"name": "r²SCAN+rVV10", "program": "dft", "known_error": "In our tests on 74 crystals, 83 quadrupole couplings of various elements lay typically 10% from the measured ones, and within 25% four times in five, though small ones can be far off."}, "notes": ["The gradients are for atoms at rest. Vzz is the tensor's principal value of largest size. A coupling is the size of eQVzz/h, for the isotope's tabulated quadrupole moment Q (Stone, IAEA, INDC(NDS)-0833, 2021). A site's number counts its element's sites in the structure's order.", "Spin–orbit coupling is left out, which can move the gradients at and beside I. In our tests it moved some heavy elements' by next to nothing, and Bi's in Bi₂Se₃ by over half.", "The remaining notes are on the crystal's structure and ground state.", "The gap of a halide in r²SCAN+rVV10 is typically 25 to 35% too narrow, by our tests.", "With spin–orbit coupling a gap in r²SCAN+rVV10 is usually too narrow, so it needn't be nearer the real one than the gap without."], "caution": "Some of these results are doubtful; see the notes after them.", "values": {"sites": {"Rb": {"Vzz_1e21_V_per_m2": 1.11, "asymmetry": 0.77, "isotope": "87Rb", "quadrupole_coupling_size_MHz": 3.57, "highest_NQR_line_MHz": 1.96}, "K1": {"Vzz_1e21_V_per_m2": 0.186, "asymmetry": 0.01, "isotope": "39K", "quadrupole_coupling_size_MHz": 0.271, "highest_NQR_line_MHz": 0.135}, "K2": {"Vzz_1e21_V_per_m2": -0.42, "asymmetry": 0.88, "isotope": "39K", "quadrupole_coupling_size_MHz": 0.613, "highest_NQR_line_MHz": 0.344}, "Li": {"Vzz_1e21_V_per_m2": -0.007, "asymmetry": 0.03, "isotope": "7Li", "quadrupole_coupling_size_MHz": 0.0068, "highest_NQR_line_MHz": 0.0034}, "I1": {"Vzz_1e21_V_per_m2": -0.42, "asymmetry": 0.01, "Vzz_axis": "along c", "isotope": "127I", "quadrupole_coupling_size_MHz": 6.94, "highest_NQR_line_MHz": 2.08}, "I2": {"Vzz_1e21_V_per_m2": 8.23, "asymmetry": 0.05, "Vzz_axis": "along its bonds to K and Li", "isotope": "127I", "quadrupole_coupling_size_MHz": 137, "highest_NQR_line_MHz": 41.1}}}, "structure": {"cell": {"a": 9.948, "c": 24.275}, "sites": [["Rb", "9d", 0.5, 0, 0.5], ["K", "3a", 0, 0, 0], ["K", "9e", 0.5, 0, 0], ["Li", "3b", 0, 0, 0.5], ["I", "6c", 0, 0, 0.2542], ["I", "18h", 0.1547, 0.8453, 0.5812]], "relaxed_in": "r²SCAN+rVV10", "starting_structure": "a calculated one from the Alexandria database"}, "ground_state": {"method": "r²SCAN+rVV10", "program": "dft", "energy_above_hull_meV_per_atom": 38, "magnetic_order": "none"}, "notes_on_the_results": {"notes": ["By Löwdin's projections, I1's p orbital along the axis of Vzz holds 1.92 electrons, and the two across it 1.92 each on average; I2's p orbital along the axis of Vzz holds 1.90 electrons, and the two across it 1.92 each on average. These counts move charge from anions to cations, so they compare only between sites with like neighbours, and to about 0.03 electron. In our tests an imbalance of under 0.2 electron followed the gradient poorly.", "Where the asymmetry is near 1, Vzz's sign and axis say little.", "The remaining notes are on the crystal's structure and ground state.", "The crystal's relaxation began in space group C2/m with 16 atoms in the primitive cell, and ended within 0.03 Å of the higher symmetry of space group R-3m."]}, "run_times": {"this_property": ["r²SCAN+rVV10 single point with electric field gradients (16 atoms, 4×4×4 k-mesh): 21 s on 16 vCPUs (Intel Xeon).", "r²SCAN+rVV10 single point (16 atoms, 4×4×4 k-mesh): 37 s on 16 vCPUs (Intel Xeon).", "Together these used 15 vCPU-minutes."]}}